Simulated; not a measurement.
{"formula": "MnAuAl", "space_group": "P4/mmm", "property": "electric field gradients and quadrupole couplings", "method": {"name": "r²SCAN", "program": "dft", "known_error": "These runs use the DFT code's usual PAW data, as the ground state did."}, "notes": ["The gradients are for atoms at rest. Vzz is the tensor's principal value of largest size. A coupling is the size of eQVzz/h, for the isotope's tabulated quadrupole moment Q (Stone, IAEA, INDC(NDS)-0833, 2021). A site's number counts its element's sites in the structure's order.", "Spin–orbit coupling is left out, which can move the gradients at and beside Au. In our tests it moved some heavy elements' by next to nothing, and Bi's in Bi₂Se₃ by over half.", "The gradients are those of the magnetic state, whose order, uneven filling of the orbitals or slight distortion can give a site a gradient or an asymmetry that the structure's symmetry forbids. Where it makes a site's atoms differ, the largest is given. An NQR line leaves out the hyperfine field of that order, which would split it.", "The remaining notes are on the crystal's structure and ground state.", "r²SCAN can give a metal moments that are too large, or that the real one lacks, and can choose the wrong order.", "r²SCAN's large moments on Mn made several metals' volumes over 5% too large in our tests."], "caution": "Some of these results are doubtful; see the notes after them.", "structure": {"cell": {"a": 2.98, "c": 10.411}, "sites": [["Mn", "1a", 0, 0, 0], ["Mn", "1d", 0.5, 0.5, 0.5], ["Au", "2g", 0, 0, 0.3184], ["Al", "2h", 0.5, 0.5, 0.1533]], "relaxed_in": "r²SCAN", "starting_structure": "a calculated one from the Open Quantum Materials Database"}, "values": {"sites": {"Mn1": {"Vzz_1e21_V_per_m2": 3.26, "asymmetry": 0.0, "isotope": "55Mn", "quadrupole_coupling_size_MHz": 26.0, "highest_NQR_line_MHz": 7.8}, "Mn2": {"Vzz_1e21_V_per_m2": -0.67, "asymmetry": 0.0, "isotope": "55Mn", "quadrupole_coupling_size_MHz": 5.33, "highest_NQR_line_MHz": 1.6}, "Au": {"Vzz_1e21_V_per_m2": -3.84, "asymmetry": 0.0, "Vzz_axis": "along c", "isotope": "197Au", "quadrupole_coupling_size_MHz": 50.7, "highest_NQR_line_MHz": 25.4}, "Al": {"Vzz_1e21_V_per_m2": 0.24, "asymmetry": 0.0, "isotope": "27Al", "quadrupole_coupling_size_MHz": 0.852, "highest_NQR_line_MHz": 0.256}}}, "ground_state": {"method": "r²SCAN", "program": "dft", "energy_above_hull_meV_per_atom": 99, "magnetic_order": "ferromagnetic", "kind_of_order_is_decided_in_this_method": false}, "notes_on_the_results": {"notes": ["By Löwdin's projections in the DFT code, Au's d orbitals hold 9.64 electrons, and dxy + dx²−y² − (dxz + dyz)/2 − dz² is +0.01, with z along the axis of Vzz. These counts move charge from anions to cations, so they compare only between sites with like neighbours, and to about 0.03 electron. A positive imbalance makes Vzz more positive, but uneven p orbitals, which aren't counted, often outweigh it.", "The gradient at Au is less sure than the known error says. Those of linear gold(I) were 11 to 38% too small, and those of square-planar gold(III) up to 1.9 mm/s off, most of all where the measured one is near zero.", "At Mn1, Mn2 and Al, a coarser mesh of k-points may change the gradient by up to a quarter, or by 0.04 × 10²¹ V/m² where it is small.", "The remaining notes are on the crystal's structure and ground state.", "The magnetic order is undecided, since the lowest states are too close to rank with confidence."]}, "run_times": {"this_property": ["r²SCAN single point with electric field gradients (6 atoms, 4,332 k-points, spin-polarised): 6.7 min on 4 vCPUs (Intel Xeon).", "r²SCAN single point with electric field gradients on a coarser k-mesh as a check (6 atoms, 1,936 k-points, spin-polarised): 2.1 min on 4 vCPUs (Intel Xeon).", "r²SCAN single point (6 atoms, 1,152 k-points, spin-polarised): 94 s on 4 vCPUs (Intel Xeon).", "Together these used 42 vCPU-minutes."]}}